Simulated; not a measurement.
{"formula": "MgAl2O4", "space_group": "Fd-3m", "property": "a dopant's or impurity's charge states, levels and formation energy", "of": {"defect": "K on Mg's site"}, "series": ["Guests on Mg's site in MgAl2O4 (Fd-3m)", "K on Mg's site in different crystals"], "results": {"r²SCAN": {"method": {"name": "r²SCAN supercell at one k-point, searched from several starting structures in PBEsol, corrected for its size, and set against HSE06's band edges, with the energies of the states that are stable or nearly so from a larger supercell of 182 atoms", "program": "VASP 6.6.1 for the supercells and the alignment of the band edges, and our DFT code for the host's permittivities, gap in HSE06 and competing phases, with our own scripts for the search, the relaxations and the size correction", "known_error": "As it's run here, 23 levels of single acceptors were 0.20 eV from measured ones on average, or 48% of their mean depth, and mostly too deep. It gave no value for 1 more, which may be the harder ones. The tests of the method as it's run here weren't blind: the calculation, and our rules for which values count, were refined after results on those cases had been seen, though nothing was fitted to them. With earlier builds and no larger supercell, a blind test missed our pass mark on 15 acceptors, whose depths were 0.20 eV from measured ones on average (75% of the mean depth), and mostly too large. Localised holes have come out as much as 0.8 eV too deep, which for Zn in Ga₂O₃ was 108% of the measured depth. Formation energies were checked only for 8 interstitial 3d metals in Si, and were 0.43 eV (16%) from measured ones on average, and mostly too low.", "formation_energies": "They are VASP's, all lowered by 0.05 eV, which is our DFT code's difference from it on single points at a charge of −1, each with its own elements. That is because VASP's PAW files here are lighter."}, "values": {"host_band_gap_in_HSE06_eV": 7.18, "stable_charges": [0, -1], "further_charges_may_be_stable": true, "transition_levels": [{"charges": "0/-1", "rests_on": "the carrier's orbital in the distorted cell without it, which avoids self-interaction", "above_valence_band_eV": 2.45, "below_conduction_band_eV": 4.73, "kind": "hole localised at the defect"}], "formation_energy_with_fermi_level_at_valence_band_top_eV": {"+1": 4.51, "0": 4.34, "-1": 6.79}, "formation_energy_with_fermi_level_in_mid_gap_eV": 3.2, "growth_for_these_energies": {"favours_the_defect": "most", "chemical_potentials_from_elements_at_0_K_eV": {"K": -2.39, "Mg": -5.07}, "in_equilibrium_with": ["O₂ gas at 1000 K and 1 bar", "solid KAlO₂ from the Materials Project", "solid KAl₁₁O₁₇ from the Materials Project"]}, "unpaired_electrons": {"0": 1, "-1": 0}, "capture_of_a_carrier": {"charge_before": 0, "captures": "electron", "zero_phonon_line_eV": 4.73, "relaxation_energy_eV": 1.33, "mean_phonon_energy_meV": 80, "huang_rhys_factor": 16.5, "classical_barrier_to_nonradiative_capture_eV": 2.19, "emission_peak_if_radiative_eV": 3.41, "emission_width_at_300_K_eV": 0.8}}, "bader_charges": {"method": "Bader's partition of r²SCAN's density in our DFT code, on VASP's structures and spins, in units of e. They are usually much smaller than formal charges.", "by_the_cell's_charge": {"−1": {"guest": 0.78, "atom_that_it_replaces": 1.75, "nearest_neighbours": [{"element": "O", "count": 4, "mean_charge": -1.7, "in_the_perfect_crystal": -1.73}]}}}, "second_code": {"method": "Our DFT code repeated the stable states in r²SCAN as single points on VASP's structures and spins, with its own PAW files and its own energies of the elements. It then searched each for a lower electronic state, with the spin free and the atoms held. The structures, the band edges, any change in a larger supercell and any hydrogen-like estimate are taken from the first calculation, so those aren't checked. For a localised carrier only the closed shell at its structure was repeated, since its energy is taken from that.", "levels_above_valence_band": {"(0/−1)": {"VASP_eV": 2.45, "dft_eV": 2.42, "difference_as_percent_of_the_gap": -0.3}}, "formation_energy_from_the_elements_in_mid_gap": {"VASP_eV": 5.93, "dft_eV": 5.88, "difference_as_percent": -0.8}, "search_by_charge": {"−1": "It found no state more than 0.05 eV lower."}}}, "HSE06": {"method": {"name": "HSE06 supercell at one k-point, with the atoms relaxed from where r²SCAN left them after a search in PBEsol, and from its own state with a further hole, and corrected for its size, with r²SCAN's changes of energy in a larger supercell of 182 atoms", "program": "Our DFT code, after the semilocal runs in VASP 6.6.1, with our own scripts for the search, the relaxations and the size correction", "known_error": "As it's run here, 22 levels of single acceptors were 0.12 eV from measured ones on average, or 29% of their mean depth. It gave no value for 2 more, which may be the harder ones. The tests of the method as it's run here weren't blind: the calculation, and our rules for which values count, were refined after results on those cases had been seen, though nothing was fitted to them. It usually binds a localised hole less deeply than the study in r²SCAN does."}, "values": {"host_band_gap_eV": 7.18, "stable_charges": [3, 2, 1, 0, -1], "further_charges_may_be_stable": true, "transition_levels": [{"charges": "+3/+2", "above_valence_band_eV": 0.03, "below_conduction_band_eV": 7.15}, {"charges": "+2/+1", "above_valence_band_eV": 0.42, "below_conduction_band_eV": 6.76}, {"charges": "+1/0", "above_valence_band_eV": 0.97, "below_conduction_band_eV": 6.21}, {"charges": "0/-1", "above_valence_band_eV": 1.45, "below_conduction_band_eV": 5.73}], "capture_of_a_carrier": {"charge_before": 0, "captures": "electron", "zero_phonon_line_eV": 5.73, "relaxation_energy_eV": 1.38, "mean_phonon_energy_meV": 80, "huang_rhys_factor": 17.2, "classical_barrier_to_nonradiative_capture_eV": 3.42, "emission_peak_if_radiative_eV": 4.35, "emission_width_at_300_K_eV": 0.82}}}, "DD-RSH-CAM": {"method": {"name": "DD-RSH-CAM supercell at one k-point, with the atoms relaxed from where r²SCAN left them after a search in PBEsol, and from its own state with a further hole, and corrected for its size, with r²SCAN's changes of energy in a larger supercell of 182 atoms", "program": "Our DFT code, after the semilocal runs in VASP 6.6.1, with our own scripts for the search, the relaxations and the size correction", "known_error": "As it's run here, 20 levels of single acceptors were 0.53 eV from measured ones on average, or 122% of their mean depth, and mostly too deep. We count that as a miss. It gave no value for 4 more, which may be the harder ones. The tests of the method as it's run here weren't blind: the calculation, and our rules for which values count, were refined after results on those cases had been seen, though nothing was fitted to them. Localised holes have come out over 1 eV too deep, which for Li in MgO is over 150% of the measured depth."}, "values": {"host_band_gap_eV": 9.23, "stable_charges": [3, 2, 1, 0, -1], "further_charges_may_be_stable": true, "transition_levels": [{"charges": "+3/+2", "above_valence_band_eV": 1.52, "below_conduction_band_eV": 7.72}, {"charges": "+2/+1", "above_valence_band_eV": 1.88, "below_conduction_band_eV": 7.36}, {"charges": "+1/0", "above_valence_band_eV": 2.47, "below_conduction_band_eV": 6.76}, {"charges": "0/-1", "above_valence_band_eV": 2.94, "below_conduction_band_eV": 6.29}], "capture_of_a_carrier": {"charge_before": 0, "captures": "electron", "zero_phonon_line_eV": 6.29, "relaxation_energy_eV": 1.58, "mean_phonon_energy_meV": 81, "huang_rhys_factor": 19.4, "classical_barrier_to_nonradiative_capture_eV": 3.51, "emission_peak_if_radiative_eV": 4.71, "emission_width_at_300_K_eV": 0.88}}}}, "agreement": "The functionals r²SCAN, HSE06 and DD-RSH-CAM agree that this defect can turn negative (an acceptor level), but not on whether it can also turn positive (a donor level): in r²SCAN it is stable at a charge of 0 and −1; in HSE06 and DD-RSH-CAM at +3, +2, +1, 0 and −1. A level counts here however deep it is, and needn't dope the crystal. Further charges may be stable in each. Of the levels that can be compared, (+3/+2) differs most: HSE06 and DD-RSH-CAM put it 0% and 16% of the way up their gaps, and differ by 16% of the gap. These results aren't independent: the hybrids start from r²SCAN's structures and spins, from each other's, or from their own with a further hole, and try no other charge, and r²SCAN takes HSE06's band edges. At a charge of +1 their spins differ, with a net moment of 0 μB in r²SCAN, 2 μB in HSE06 and 2 μB in DD-RSH-CAM.", "formation_energy_from_the_elements_in_mid_gap": {"about": "The guest comes from its element at 0 K, and any atom that it replaces returns to its own, so no compound limits their chemical potentials. The Fermi level is in the middle of HSE06's gap, and each method has its own lowest charge there. The elements have r²SCAN's structures and magnetic orders in each method, but for weak moments and moves worth under 0.05 eV, and any change that r²SCAN found in a larger supercell is added in each, unless the notes on HSE06 say otherwise. Unless it's noted otherwise, the r²SCAN and rev-vdW-DF2 values are VASP's, shifted by our DFT code's difference from it on single points in r²SCAN. The HSE06 value comes from the same code and supercells as its levels, with no dispersion forces. The rev-vdW-DF2 value comes from single points in VASP on r²SCAN's structures and spins, at each charge within 0.5 eV of the lowest in r²SCAN. HSE06's and rev-vdW-DF2's formation energies haven't been checked against measurements.", "r²SCAN": {"program": "VASP, shifted towards our DFT code", "charge": -1, "energy_eV": 5.88}, "HSE06": {"program": "our DFT code", "charge": -1, "energy_eV": 5.82, "by_charge_with_fermi_level_at_valence_band_top_eV": {"+3": 6.54, "+2": 6.57, "+1": 6.99, "0": 7.96, "−1": 9.41}}, "rev-vdW-DF2": {"program": "VASP, shifted towards our DFT code", "charge": -1, "energy_eV": 5.8}, "agreement": {"on_the_sign": "they agree", "spread_eV": 0.08, "spread_as_percent_of_the_mean_size": 1}}, "explaining_quantities": {"about": "These are for the first supercell, and the charges that came out stable, except those whose energy is only an estimate. Each functional relaxes from the last one's structure, and stops once it's predicted to gain under 8 meV more (16 in r²SCAN, after its first step), so distances may be a few hundredths of an Å off its own minimum, or still the last one's. One k-point can split bonds that should be equal, by as much as 6% for a soft centre in a narrow gap, and so a splitting of that size doesn't show a real distortion. A guest's move off its site may be false too. Orbitals are Kohn–Sham ones at the supercell's one k-point, which misses the band edges, and count from that functional's own valence-band top with no correction for the cell's charge, so they aren't transition levels. The nearest atoms needn't all be bonded.", "host_band_edges_on_r²SCAN's_structure_with_the_mean_potentials_aligned": {"r²SCAN": {"valence_band_top_eV": 0.0, "conduction_band_bottom_eV": 6.2}, "HSE06": {"valence_band_top_eV": -0.86, "conduction_band_bottom_eV": 6.32}}, "host_static_permittivity_in_r²SCAN_principal_values": [8.0, 8.0, 8.0], "r²SCAN": {"moments_and_shares": "within VASP's atomic spheres", "nearest_atoms_of_the_replaced_atom_Å": {"O": [1.94, 1.94, 1.94, 1.94]}, "by_charge": {"0": {"nearest_atoms_Å": {"O": [2.13, 2.21, 2.21, 2.22]}, "guest_off_its_site_Å": 0.16, "largest_move_of_a_host_atom_Å": 0.35, "percent_of_the_trapped_carrier_on_the_guest": 13}, "-1": {"nearest_atoms_Å": {"O": [2.19, 2.19, 2.2, 2.21]}, "guest_off_its_site_Å": 0.01, "largest_move_of_a_host_atom_Å": 0.26, "the_cell's_moment_μB": 0, "highest_filled_orbital": {"eV": 0.85, "percent_on_the_guest": 8}, "lowest_empty_orbital": {"eV": 7.07, "percent_on_the_guest": 1}}}}, "HSE06": {"moments_and_shares": "Hirshfeld's and Voronoi's, in our DFT code", "nearest_atoms_of_the_replaced_atom_Å": {"O": [1.94, 1.94, 1.94, 1.94]}, "by_charge": {"+3": {"nearest_atoms_Å": {"O": [2.2, 2.2, 2.21, 2.21]}, "guest_off_its_site_Å": 0.01, "largest_move_of_a_host_atom_Å": 0.27, "the_cell's_moment_μB": 4, "moment_on_the_guest_μB": 0.18, "highest_filled_orbital": {"eV": -0.11, "percent_on_the_guest": 0}, "lowest_empty_orbital": {"eV": 1.68, "percent_on_the_guest": 4}}, "+2": {"nearest_atoms_Å": {"O": [2.3, 2.34, 2.34, 2.4]}, "guest_off_its_site_Å": 0.55, "largest_move_of_a_host_atom_Å": 1.26, "the_cell's_moment_μB": 1, "moment_on_the_guest_μB": 0.03, "highest_filled_orbital": {"eV": 0.43, "percent_on_the_guest": 3}, "lowest_empty_orbital": {"eV": 1.94, "percent_on_the_guest": 4}}, "+1": {"nearest_atoms_Å": {"O": [2.17, 2.17, 2.22, 2.23]}, "guest_off_its_site_Å": 0.15, "largest_move_of_a_host_atom_Å": 0.32, "the_cell's_moment_μB": 2, "moment_on_the_guest_μB": 0.1, "highest_filled_orbital": {"eV": 0.49, "percent_on_the_guest": 4}, "lowest_empty_orbital": {"eV": 1.85, "percent_on_the_guest": 5}}, "0": {"nearest_atoms_Å": {"O": [2.13, 2.21, 2.21, 2.22]}, "guest_off_its_site_Å": 0.16, "largest_move_of_a_host_atom_Å": 0.35, "the_cell's_moment_μB": 1, "moment_on_the_guest_μB": 0.06, "highest_filled_orbital": {"eV": 0.59, "percent_on_the_guest": 4}, "lowest_empty_orbital": {"eV": 2.16, "percent_on_the_guest": 6}}, "-1": {"nearest_atoms_Å": {"O": [2.19, 2.19, 2.2, 2.2]}, "guest_off_its_site_Å": 0.02, "largest_move_of_a_host_atom_Å": 0.26, "the_cell's_moment_μB": 0, "highest_filled_orbital": {"eV": 0.75, "percent_on_the_guest": 5}, "lowest_empty_orbital": {"eV": 8.07, "percent_on_the_guest": 1}}}}, "DD-RSH-CAM": {"moments_and_shares": "Hirshfeld's and Voronoi's, in our DFT code", "nearest_atoms_of_the_replaced_atom_Å": {"O": [1.95, 1.95, 1.95, 1.95]}, "by_charge": {"+3": {"nearest_atoms_Å": {"O": [2.2, 2.2, 2.2, 2.2]}, "guest_off_its_site_Å": 0.01, "largest_move_of_a_host_atom_Å": 0.26, "the_cell's_moment_μB": 4, "moment_on_the_guest_μB": 0.19, "highest_filled_orbital": {"eV": -0.14, "percent_on_the_guest": 0}, "lowest_empty_orbital": {"eV": 4.7, "percent_on_the_guest": 5}}, "+2": {"nearest_atoms_Å": {"O": [2.3, 2.34, 2.36, 2.44]}, "guest_off_its_site_Å": 0.54, "largest_move_of_a_host_atom_Å": 1.28, "the_cell's_moment_μB": 1, "moment_on_the_guest_μB": 0.03, "highest_filled_orbital": {"eV": 0.4, "percent_on_the_guest": 2}, "lowest_empty_orbital": {"eV": 5.14, "percent_on_the_guest": 5}}, "+1": {"nearest_atoms_Å": {"O": [2.17, 2.17, 2.23, 2.23]}, "guest_off_its_site_Å": 0.12, "largest_move_of_a_host_atom_Å": 0.29, "the_cell's_moment_μB": 2, "moment_on_the_guest_μB": 0.11, "highest_filled_orbital": {"eV": 0.43, "percent_on_the_guest": 4}, "lowest_empty_orbital": {"eV": 5.0, "percent_on_the_guest": 6}}, "0": {"nearest_atoms_Å": {"O": [2.13, 2.22, 2.22, 2.23]}, "guest_off_its_site_Å": 0.12, "largest_move_of_a_host_atom_Å": 0.31, "the_cell's_moment_μB": 1, "moment_on_the_guest_μB": 0.06, "highest_filled_orbital": {"eV": 0.51, "percent_on_the_guest": 4}, "lowest_empty_orbital": {"eV": 5.3, "percent_on_the_guest": 7}}, "-1": {"nearest_atoms_Å": {"O": [2.2, 2.2, 2.21, 2.21]}, "guest_off_its_site_Å": 0.01, "largest_move_of_a_host_atom_Å": 0.27, "the_cell's_moment_μB": 0, "highest_filled_orbital": {"eV": 0.66, "percent_on_the_guest": 5}, "lowest_empty_orbital": {"eV": 10.18, "percent_on_the_guest": 1}}}}}, "structure": {"host": {"relaxed_in": "r²SCAN", "relaxed_by": "our DFT code", "origin_choice": 2, "cell": {"a": 8.085}, "sites": [["Mg", "8a", 0.125, 0.125, 0.125], ["Al", "16d", 0.5, 0.5, 0.5], ["O", "32e", 0.2636, 0.2636, 0.2636]], "starting_structure": "a measured one from the Crystallography Open Database"}, "defect_in_r²SCAN": {"supercell_vectors_Å": [[-8.085, -4.042, 4.042], [-4.042, 4.042, 8.085], [-4.042, 8.085, -4.042]], "the_16_nearest_atoms_from_the_guest_by_charge_Å": {"0": [["O", 1.22, 1.25, 1.22], ["O", -1.36, -1.33, 1.13], ["O", 1.13, -1.33, -1.36], ["O", -1.34, 1.15, -1.34], ["O", -0.96, 0.81, 3.02], ["O", 3.02, 0.81, -0.96], ["O", 0.82, -0.97, 3.03], ["O", 3.03, -0.97, 0.81], ["O", 0.81, 3.06, -0.97], ["O", -0.97, 3.06, 0.81], ["Al", 3.06, 0.94, 0.93], ["Al", 0.93, 0.94, 3.06], ["Al", -1.14, -1.13, 2.94], ["Al", 2.94, -1.13, -1.14], ["Al", 0.93, 3.09, 0.92], ["Al", -1.14, 2.97, -1.14]], "-1": [["O", -1.28, -1.24, 1.28], ["O", 1.28, -1.25, -1.28], ["O", 1.26, 1.29, 1.26], ["O", -1.26, 1.29, -1.26], ["O", -0.89, -3.09, -0.89], ["O", 0.89, -3.1, 0.89], ["Al", -1.04, -3.03, 1.04], ["Al", 1.04, -3.03, -1.04], ["O", -0.87, 0.89, 3.13], ["O", 3.13, 0.89, -0.87], ["O", -3.15, -0.87, -0.89], ["O", -0.89, -0.88, -3.15], ["Al", -1.04, -1.03, 3.06], ["Al", 3.06, -1.03, -1.04], ["Al", 3.05, 1.05, 1.05], ["Al", 1.05, 1.05, 3.05]]}}}, "notes": {"on all the methods": ["Charges from +3 to −1 were calculated, in a supercell of 84 atoms whose images lie 9.9 Å apart. There, at one mean-value k-point, away from Γ, VASP relaxed 55 defect structures with PBEsol, and then, with r²SCAN, the best at each charge that the defect held. A relaxation stops, often at its first step in the second functional, once it is predicted to gain under 4 meV more in the first or 8 meV in the second (16 after its first step), and that gain is counted. One that runs out of steps may have up to 50 meV left. The size correction (after Kumagai and Oba) uses a static permittivity of 8.0. Of the structures in PBEsol, 28 began from random distortions, at charges of +2, +1 and −1. Where PBEsol left other forms near the best there, the lowest few were relaxed in r²SCAN too. Last, five in PBEsol began from the best structure of a nearby charge. That stage found no clearly lower state that is counted.", "Only the nearest neighbours are listed, so longer bonds may be left out.", "Every value leaves out spin–orbit coupling, which in r²SCAN hardly changes the host's gap.", "The host was relaxed with its symmetry kept. On a coarser k-mesh that both codes took, VASP's gap with the supercell's PAW files differs from our DFT code's in HSE06 by −0.018 eV (−0.3%), and in DD-RSH-CAM by −0.079 eV (−0.9%). The conduction-band bottom is set by our DFT code's gap, so depths below it from VASP's cells would change by as much against VASP's own.", "DD-RSH-CAM's share of exact exchange comes from the electronic permittivity in r²SCAN, and wasn't made self-consistent. Fitted to the screening in the random-phase approximation on r²SCAN's bands, its inverse range is 1.50 Å⁻¹.", "The search can still miss a lower structure. In 91 settled defects of a random sample, twelve further random starting structures at each charge that they held lowered the least energy at some Fermi level by over 0.1 eV in 11, in r²SCAN's first supercell. The median of those falls was 0.4 eV (17% of the gap), and the largest 1.9 eV. Counting unstable charges too, 27 of 424 states fell by over 0.1 eV. This record's values include no such further random structures.", "To scale any error here, 0.1 eV is 1.4% of this crystal's gap in HSE06. The tests and other runs of ours that the methods' notes cite mostly used earlier builds of the programs."], "on r²SCAN": ["Aligned by the mean electrostatic potential, HSE06's valence-band top lies 0.86 eV below r²SCAN's, and its conduction-band bottom 0.11 eV above r²SCAN's, whose gap is 6.20 eV with the supercell's settings. Unless it is said below, a deep level stays put while those edges move, so its depth changes by that edge's shift.", "With r²SCAN, VASP also relaxed the states that are stable or nearly so in a larger supercell, of 182 atoms whose images lie 12.8 Å apart, and corrected them likewise. That changed their energies by +0.05 eV at +1, −0.04 eV at 0 with the hole trapped and −0.14 eV at −1. The results include those changes, while the structures are the first cell's. Any other charge takes the change of the nearest one that was repeated without a trapped carrier. Counting from the valence-band top, the first cell alone gave (0/−1) at 2.55 eV. A still larger cell might move (0/−1) and the formation energy by up to as much again, either way.", "At the level (0/−1) the hole is localised on a single O (one with 3 Al and 1 K neighbours). Its energy is taken from the orbital that it empties, in the distorted cell with that orbital filled, since r²SCAN would spread it out, and moves with the valence-band top from r²SCAN to HSE06. It isn't known whether the defect can turn positive, since no starting structure put a second hole into the first one's distortion.", "At a charge of −1, it has 4 O at 2.20 Å, where Mg had 4 O at 1.94 Å. At a charge of 0 the defect has the localised hole. 65% of its orbital is on one O, with 13% on one K and 12% in all on two more O nearby. The first O's 3 bonds to Al, of 1.82 Å, lengthen by 0.07 Å, and its bond to K, of 2.20 Å, shortens by 0.08 Å.", "At a charge of +1 it or the atoms near it can rearrange, but the best such structure that was found misses being stable by 0.17 eV where it comes nearest: it has 4 O at 2.29 to 2.35 Å, where Mg had 4 O at 1.94 Å, and lies 0.6 Å off the site, and one O atom has moved 1.2 Å away from the defect's site, and two O have formed a bond of 1.51 Å.", "At a charge of 0 the defect can capture an electron from the conduction-band bottom, which frees 4.73 eV. The atoms then move, by 1.8 amu^½ Å in mass-weighted distance, and give 1.33 eV to phonons, so the emission peaks at 3.41 eV. That relaxation includes its change of −0.01 eV from the first supercell to the larger one in r²SCAN, since that cell changed the two charges' energies unequally. Of the first supercell's 1.34 eV, 0.45 eV is the correction for the cell's size, mostly for the ions' polarisation beyond it. The motion and its forces are only those within the cell. By the forces that set off that motion, the phonons' mean energy is 80 meV, and so the Huang–Rhys factor is 17. That makes the band 0.77 eV wide at half its height in the cold, and 0.80 eV at 300 K. The two states' parabolas cross 2.2 eV up, which is the classical barrier to capture without light. Any error in HSE06's gap passes into these energies. Stiff modes rule the phonons' mean energy, so the Huang–Rhys factor is a lower bound. In our tests of an earlier version of this method in GaN, emission peaks were 0.15 to 0.9 eV too low, or 4 to 26% of its gap.", "By this method a hole also traps itself in the perfect crystal, by 0.67 eV, so no more than the rest of its depth binds it to the defect.", "O₂ is taken as no richer than at 1000 K and 1 bar, and all else is at 0 K. With the Fermi level less than 0.39 eV below the conduction-band bottom its energy is below zero, so it would form until it had pushed the Fermi level back.", "The supercell's shape and volume were held, and the strain around this K reaches its images, so the formation energies may be too high or too low.", "HSE06 often makes so wide a gap too narrow, by a few tenths of an eV or, in the widest, by over 2 eV, so levels may lie further from one edge or both than is given, and one just inside the true gap may be missed. The edges' error also passes into the formation energies of charged states, and of those with a shallow or localised carrier.", "The chemical potentials rest on energies at 0 K in r²SCAN, by our DFT code, of the elements, the host and any competing phases, each relaxed within its symmetry and searched for lower magnetic states in small cells. Those phases were picked from lists of known and predicted crystals by earlier calculations and learned potentials' estimates, so one may have been missed. Unmeasured cells that seem to be only the host with a little of the guest weren't counted.", "The potentials depend on a compound of which our lists have no measured structure. If it isn't really so stable, the defect would usually cost less."], "on HSE06": ["Our DFT code then relaxed the perfect cell and seven of the defect's structures in HSE06, on the same lattice. The perfect cell's atoms hardly moved. The valence-band top and the gap of 7.18 eV are HSE06's by our DFT code for the crystal's own cell, whose atoms were relaxed likewise, but on a k-mesh and with its symmetry kept. That hardly changed the gap.", "At each structure's end our DFT code searched for a lower electronic state, with the net spin free. The atoms were held in that search, so it can miss a state that is lower only once they have moved. For the states that count it found none more than 0.03 eV lower.", "At a charge of +1 the defect was also relaxed from this hybrid's state at a charge of 0, with a further hole put on another O nearby, which gave the state that counts, whose gain on relaxing is from there. It takes the larger supercell's change at 0, whatever is said of its own charge.", "With r²SCAN, VASP also relaxed the states that are stable or nearly so in a larger supercell, of 182 atoms whose images lie 12.8 Å apart, and corrected them likewise. That changed their energies by +0.05 eV at +1, −0.04 eV at 0 and −0.14 eV at −1. HSE06 wasn't run in that cell, and its energies at those charges are given the same changes. A still larger cell might move a level by up to as much again, either way. Any other charge takes the change of the nearest one that was repeated without a trapped carrier. Where its own hole is spread and not trapped, that state takes the change of the one without it.", "As the Fermi level rises through the gap, the defect's charge goes from +3 to +2, then +1, then 0, then −1. (+3/+2) lies 0.03 eV above the valence-band top and 7.15 eV below the conduction-band bottom. (+2/+1) lies 0.42 eV above the valence-band top and 6.76 eV below the conduction-band bottom. (+1/0) lies 0.97 eV above the valence-band top and 6.21 eV below the conduction-band bottom. (0/−1) lies 1.45 eV above the valence-band top and 5.73 eV below the conduction-band bottom.", "Counting from the valence-band top, the study from r²SCAN's energies, in the same gap, has (0/−1) at 2.45 eV. That study's energy at a charge of 0 isn't plain r²SCAN's, whose self-interaction tends to spread a carrier. The trapped hole's energy is taken from its orbital, as calculated in the same structure without that carrier.", "At a charge of −1, it has 4 O at 2.20 Å, where Mg had 4 O at 1.94 Å. At a charge of 0, with one unpaired electron and 64% of the atoms' spin on one O, it has 4 O at 2.13 to 2.22 Å, where Mg had 4 O at 1.94 Å. At a charge of +1, with two unpaired electrons and 64% of the atoms' spin on two O, it has 4 O at 2.17 to 2.23 Å, where Mg had 4 O at 1.94 Å. At a charge of +2, with one unpaired electron and 67% of the atoms' spin on one O, it has 4 O at 2.30 to 2.40 Å, where Mg had 4 O at 1.94 Å, and lies 0.6 Å off the site, and one O atom has moved 1.3 Å away from the defect's site, and two O have formed a bond of 1.46 Å. At a charge of +3, with four unpaired electrons and 64% of the atoms' spin on four O, it has 4 O at 2.20 Å, where Mg had 4 O at 1.94 Å.", "The defect's own relaxation in HSE06 gained 0.07 eV at +3, 0.37 eV at +2, 0.95 eV at +1, 0.00 eV at 0 and 0.01 eV at −1. With self-interaction taken out, the study in r²SCAN traps a hole 2.45 eV from the valence-band top, at a charge of 0. Methods can differ by half an eV or more on such a carrier, even on one structure.", "At a charge of 0 the defect can capture an electron from the conduction-band bottom, which frees 5.73 eV. The atoms then move, by 1.8 amu^½ Å in mass-weighted distance, and give 1.38 eV to phonons, so the emission peaks at 4.35 eV. Of that relaxation, 0.43 eV is the correction for the cell's size, mostly for the ions' polarisation beyond it. The motion and its forces are only those within the cell. By the forces that set off that motion, the phonons' mean energy is 80 meV, and so the Huang–Rhys factor is 17. That makes the band 0.78 eV wide at half its height in the cold, and 0.82 eV at 300 K. The two states' parabolas cross 3.4 eV up, which is the classical barrier to capture without light. Any error in HSE06's gap passes into these energies. Stiff modes rule the phonons' mean energy, so the Huang–Rhys factor is a lower bound. This hybrid's light, as it's calculated here, wasn't checked against measurement.", "That near the valence-band top, and at so high a charge, (+3/+2) may not lie in the gap at all, given the error of the correction for the cell's size.", "In the study in r²SCAN, the last hole at a charge of +1 is bound hardly more deeply, if at all, than one that traps itself in the perfect crystal, which gains 0.67 eV with its self-interaction avoided. So it may belong or pass to the host, and that charge may not be stable. HSE06 often makes so wide a gap too narrow, by a few tenths of an eV or, in the widest, by over 2 eV, so levels may lie further from one edge or both than is given, and one just inside the true gap may be missed.", "The search can miss holes that are trapped on separate anions, and the hybrid was given a further start for them only where its notes say so, on one choice of atoms. So a state with several holes may lie lower than any here, by some tenths of an eV or more, which would move or add levels on the valence band's side.", "At a charge of +2, some of the holes are in a bond between the host's own O atoms. In HSE06 the lowest such bond that we found in the perfect crystal, calculated likewise, has its own level (+2/0) 0.03 eV above the valence-band top. To move two of the defect's holes into one far away would cost 1.33 eV at +2 (by that bond's energy in the first supercell).", "A further hole began with its spin parallel to the others. "], "on DD-RSH-CAM": ["Our DFT code then relaxed the perfect cell and seven of the defect's structures in DD-RSH-CAM, on the same lattice. The perfect cell's atoms moved by up to 0.01 Å, which gained 0.05 eV, and the defect's structures were given the same moves beforehand. The valence-band top and the gap of 9.24 eV are DD-RSH-CAM's by our DFT code for the crystal's own cell, whose atoms were relaxed likewise, but on a k-mesh and with its symmetry kept. That narrowed the gap by 0.02 eV. DD-RSH-CAM's share of exact exchange falls from 100% at short range to 34% at long range, which is the inverse of the crystal's electronic permittivity, and is half way between at 0.3 Å.", "At each structure's end our DFT code searched for a lower electronic state, with the net spin free. The atoms were held in that search, so it can miss a state that is lower only once they have moved. For the states that count it found none more than 0.03 eV lower.", "At a charge of +1 the defect was also relaxed from this hybrid's state at a charge of 0, with a further hole put on another O nearby, which gave the state that counts, whose gain on relaxing is from there. It takes the larger supercell's change at 0, whatever is said of its own charge.", "With r²SCAN, VASP also relaxed the states that are stable or nearly so in a larger supercell, of 182 atoms whose images lie 12.8 Å apart, and corrected them likewise. That changed their energies by +0.05 eV at +1, −0.04 eV at 0 and −0.14 eV at −1. DD-RSH-CAM wasn't run in that cell, and its energies at those charges are given the same changes. A still larger cell might move a level by up to as much again, either way. Any other charge takes the change of the nearest one that was repeated without a trapped carrier. Where its own hole is spread and not trapped, that state takes the change of the one without it.", "As the Fermi level rises through the gap, the defect's charge goes from +3 to +2, then +1, then 0, then −1. (+3/+2) lies 1.52 eV above the valence-band top and 7.72 eV below the conduction-band bottom. (+2/+1) lies 1.88 eV above the valence-band top and 7.36 eV below the conduction-band bottom. (+1/0) lies 2.47 eV above the valence-band top and 6.76 eV below the conduction-band bottom. (0/−1) lies 2.94 eV above the valence-band top and 6.29 eV below the conduction-band bottom.", "Counting from the valence-band top, the study from r²SCAN's energies, in HSE06's gap of 7.2 eV, has (0/−1) at 2.45 eV. That puts (0/−1) 4.73 eV below HSE06's conduction-band bottom. That study's energy at a charge of 0 isn't plain r²SCAN's, whose self-interaction tends to spread a carrier. The trapped hole's energy is taken from its orbital, as calculated in the same structure without that carrier.", "At a charge of −1, it has 4 O at 2.21 Å, where Mg had 4 O at 1.95 Å. At a charge of 0, with one unpaired electron and 75% of the atoms' spin on one O, it has 4 O at 2.13 to 2.23 Å, where Mg had 4 O at 1.95 Å. At a charge of +1, with two unpaired electrons and 76% of the atoms' spin on two O, it has 4 O at 2.17 to 2.23 Å, where Mg had 4 O at 1.95 Å. At a charge of +2, with one unpaired electron and 78% of the atoms' spin on one O, it has 4 O at 2.30 to 2.44 Å, where Mg had 4 O at 1.95 Å, and lies 0.5 Å off the site, and one O atom has moved 1.3 Å away from the defect's site, and two O have formed a bond of 1.44 Å. At a charge of +3, with four unpaired electrons and 76% of the atoms' spin on four O, it has 4 O at 2.20 Å, where Mg had 4 O at 1.95 Å.", "The defect's own relaxation in DD-RSH-CAM gained 0.29 eV at +3, 0.63 eV at +2, 0.94 eV at +1, 0.03 eV at 0 and 0.01 eV at −1. With self-interaction taken out, the study in r²SCAN traps a hole 2.45 eV from the valence-band top, at a charge of 0. Methods can differ by half an eV or more on such a carrier, even on one structure.", "At a charge of 0 the defect can capture an electron from the conduction-band bottom, which frees 6.29 eV. The atoms then move, by 1.7 amu^½ Å in mass-weighted distance, and give 1.58 eV to phonons, so the emission peaks at 4.71 eV. Of that relaxation, 0.45 eV is the correction for the cell's size, mostly for the ions' polarisation beyond it. The motion and its forces are only those within the cell. By the forces that set off that motion, the phonons' mean energy is 81 meV, and so the Huang–Rhys factor is 19. That makes the band 0.84 eV wide at half its height in the cold, and 0.88 eV at 300 K. The two states' parabolas cross 3.5 eV up, which is the classical barrier to capture without light. Any error in DD-RSH-CAM's gap passes into these energies. Stiff modes rule the phonons' mean energy, so the Huang–Rhys factor is a lower bound. This hybrid's light, as it's calculated here, wasn't checked against measurement.", "In the study in r²SCAN, the last hole at a charge of +1 is bound hardly more deeply, if at all, than one that traps itself in the perfect crystal, which gains 0.67 eV with its self-interaction avoided. So it may belong or pass to the host, and that charge may not be stable. In our tests on oxides of Zn, Cd or main-group metals, DD-RSH-CAM's gap was usually wider than the measured one, in nine of them by 0.7 eV on average. So this gap may be too wide, and levels may lie nearer one edge or both than is given.", "The search can miss holes that are trapped on separate anions, and the hybrid was given a further start for them only where its notes say so, on one choice of atoms. So a state with several holes may lie lower than any here, by some tenths of an eV or more, which would move or add levels on the valence band's side.", "At a charge of +2, some of the holes are in a bond between the host's own O atoms. In DD-RSH-CAM the lowest such bond that we found in the perfect crystal, calculated likewise, has its own level (+2/0) 1.51 eV above the valence-band top. To move two of the defect's holes into one far away would cost 1.33 eV at +2 (by that bond's energy in the first supercell).", "A further hole began with its spin parallel to the others. "]}, "run_times": ["HSE06 single point, with a search for lower states, in our DFT code, 2 runs (84 atoms): 113 to 163 s each on 8 vCPUs (AMD EPYC, Intel Xeon).", "HSE06 relaxation, with a search for lower states, in our DFT code, 8 runs (84 atoms): 75 to 2,659 s each on 8 vCPUs (AMD EPYC, Intel Xeon).", "HSE06 band edges of the host in our DFT code (14 atoms): 12 s on 16 vCPUs (AMD EPYC).", "HSE06 relaxation of the host's own cell in our DFT code (14 atoms): 20 s on 8 vCPUs (AMD EPYC).", "HSE06 band edges of the host in our DFT code (14 atoms): 80 s on 8 vCPUs (Intel Xeon).", "DD-RSH-CAM single point, with a search for lower states, in our DFT code, 2 runs (84 atoms): 151 to 335 s each on 8 vCPUs (AMD EPYC).", "DD-RSH-CAM relaxation, with a search for lower states, in our DFT code, 8 runs (84 atoms): 305 to 2,682 s each on 8 vCPUs (AMD EPYC, Intel Xeon).", "DD-RSH-CAM band edges of the host in our DFT code (14 atoms): 18 s on 16 vCPUs (AMD EPYC).", "DD-RSH-CAM relaxation of the host's own cell in our DFT code (14 atoms): 108 s on 8 vCPUs (Intel Xeon).", "DD-RSH-CAM band edges of the host in our DFT code (14 atoms): 52 s on 8 vCPUs (AMD EPYC).", "HSE06 single point of a reference in our DFT code, 2 runs (1 to 2 atoms): 16 to 24 s each on 8 vCPUs (AMD EPYC).", "r²SCAN single point, with a search for lower states, in our DFT code, 3 runs (84 atoms): 31 to 40 s each on 8 vCPUs (AMD EPYC).", "r²SCAN single point of a reference in our DFT code, 2 runs (1 to 2 atoms): 4 s each on 8 vCPUs (AMD EPYC)."]}